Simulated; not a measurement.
{"property": "capture of carriers at a defect's level", "host": "wurtzite ZnO", "formula": "ZnO", "space_group": "P6_3mc", "defect": "In on a site of Zn next to N on a site of O", "symbol": "In_Zn–N_O", "level": "(+1/0)", "series": ["Capture at the levels of In_Zn–N_O in wurtzite ZnO", "Capture at the (+1/0) level of In_Zn in wurtzite ZnO, alone and with a neighbouring defect", "Capture at the (+1/0) level of N_O in wurtzite ZnO, alone and with a neighbouring defect"], "method": "Every value is calculated by DFT, and not measured, in our plane-wave PAW DFT code. Each is under its method's name: the screened hybrid HSE06; DD-r²SCAN, which is r²SCAN with a share of 1/ε∞ = 0.229 of unscreened exact exchange; the middle-range hybrid HISS; or plain r²SCAN, whose gap is too narrow. The cell has 140 sites, on r²SCAN's lattice, with one mean-value k-point and smooth cutoffs centred on 510 eV (HSE06 and HISS) and 540 eV (DD-r²SCAN and r²SCAN). Each charge's start came from a search of many sites, shapes and spins in r²SCAN and HSE06, on an earlier build. HSE06 relaxed those starts. To find two states that a downhill path joins, one charge's structure is then given the other charge and relaxed. Each method relaxed both states at those spins, and followed each along the line through the minima, with closed shells kept unpolarised. Lower electronic states were searched for at both minima's structures, and not at the other points. The points take a looser SCF tolerance than the default, which moved a test's energy by under 0.2 meV. Where the carrier leaves its orbital on the defect, the difference of the two curves is extended as a straight line. Levels have Kumagai and Oba's correction (Phys. Rev. B 89, 195205), and count from that method's own band edges. The ions beyond the cell are added, as a second vibration that a point charge displaces, to the relaxation energies, Huang–Rhys factors, light, barriers and cross-sections. Cross-sections follow Alkauskas, Yan and Van de Walle (Phys. Rev. B 90, 075202), on each method's anharmonic curves. All take HSE06's electron–phonon coupling with the bands within 26 meV of the edge, uncorrected for the cell's charge, and a point charge's Sommerfeld factor at HSE06's harmonic mean mass. That analysis is by our own code. There is no spin–orbit coupling, dispersion term, vibrational entropy or narrowing of the gap by vibrations.", "lab_check": {"result": "This kind missed most of the marks that were set before it was compared with measurements. Only its levels passed. The figures are HSE06's, mostly for Si, Ge and GaN, and no gate oxide or silicon nitride was checked.", "levels": "Passed in HSE06 and DD-r²SCAN, and missed in the other two. 55 of 57 were found, and missed by 0.13 eV on average (10% of the gap), and by up to 0.67. DD-r²SCAN's missed by 0.13, HISS's by 0.18 and r²SCAN's by 0.28. Differences within a host missed by 0.14 eV, which is 90% of their mean size, though those over 0.2 eV had the right sign in 93% of pairs. The only three in oxides (Ga₂O₃ and ZnO) were all about 0.4 eV too shallow (34 to 71% of their depth). HSE06's gaps of GaN and AlN are 8% too narrow, and the other hybrids' 5 to 16% too wide. Oxides' gaps may be further off.", "relaxation_energies": "Missed. 20 were too large by 0.17 eV on average (53% of the measured mean), as an offset and not a factor, and the other hybrids' were larger still. In GaN about 0.07 eV of that comes from how the measured ones are defined. Changes within a host were good to 28%, and those over 0.1 eV had the right sign in 96% of pairs. Ten phonon energies were 37% too low, largely as they leave out the ions beyond the cell.", "light": "Missed. All 16 energies were too low, by 0.45 eV on average (17%; DD-r²SCAN's missed by 12% and HISS's by 11%) and by up to 1.3 in ZnO, though changes over 0.2 eV within a host all had the right sign. Ten widths in GaN were within 11% on average, but their order was unreliable.", "cross_sections": "Missed badly. 30 of 44 got a value. The 16 that release under three times their relaxation energy were off by a median factor of 10, and by up to 10⁵. The other 14 were off by a median factor of about 6,000, and by up to 10¹⁰ or more, nearly all too low, as were all 7 at attractive centres.", "barriers": "Missed. The cross-sections' own had a value for only 11, which missed by 0.02 eV on average, or as much as their size. Of the 16 classical barriers on the curves, 8 were under 0.1 eV, and the rest were 0.12 to 2.3 eV. So a high barrier or a small cross-section here doesn't show that the real capture is slow."}, "known_error": "A random sample, of 69 levels of 25 defects, was repeated in HSE06 in a cell about twice as large, at one k-point. In gaps over 2 eV the levels moved by 0.3% of the gap on average, the relaxation energies by 1.5% of their mean and the barriers by 5% of theirs. In narrower gaps those were 1.3%, 7% and 27%, the last mostly in a few cases. Cross-sections typically moved under twofold, but at worst by over 10⁵ (in Ge). By the later, fuller set of those repeats, about one in nine distances between the minima, and one in seven Huang–Rhys factors, moved by 10% or more. Searching 26 crossings in all coordinates changed their barriers by about 20% of their mean, and lowered 5 by over 0.1 eV. In a small cell, VASP's HSE06 repeated 172 sums of the two relaxation energies to 0.3% of their mean in the wider gaps, and to 0.5% in the narrower. In one more it ended in another electronic state, and was 55% higher. A barrier that rests on an extended curve is rough. Searching 61 defects again, with three times the random moves, found a lower state at 7 of their 183 stable charges (4%).", "definitions": "Q is the mass-weighted distance along the straight line from the higher charge's minimum (x = 0) to the lower's (x = 1). A charge's relaxation energy is its energy at the other's structure above its own minimum. Its phonon energy is from the cell's curvature along Q about that minimum, and its Huang–Rhys factor counts the phonons in its relaxation. A barrier on the curves is the least classical energy at which the two states meet, with the carrier at its band's edge. Tunnelling or a crossing off the line can make a real activation energy far lower, and a repulsive centre's field adds to it. Marcus's is (released − λ)²/4λ, for the mean relaxation energy λ, where the two are within twofold. A capture is inverted if it releases more than the final charge's relaxation energy. Light's energies are vertical ones, between the level and that band's edge. They're given where they lie in the gap and both charges keep the carrier on the defect, and don't show that it glows. A width is at half height, for a Gaussian. It takes one vibration along the line for all those in the cell, and so is narrower than they would give wherever soft and stiff ones both take part. A cross-section is for direct capture by many phonons alone, into one final structure, and is the coefficient over √(3kT/m), with the density-of-states mass. It leaves out capture through excited or hydrogen-like states, other vibrations, Auger capture and light, so a real one can be far larger. The carrier is taken to be in its band, though many oxides trap holes by themselves. A host's atom between the sites, with an empty site beside it, has sometimes just swung aside by about 1 Å, with its bonds whole. A small v is a vacancy.", "notes_with_values_in_HSE06_unless_they_name_another_method": ["Some of these results are doubtful; see the notes after them."], "band_gap_eV": {"HSE06": 2.54, "DD-r²SCAN": 3.35, "HISS": 3.46, "r²SCAN": 1.26}, "level_above_valence_band_eV": {"HSE06": 0.6, "DD-r²SCAN": 1.12, "HISS": 1.14, "r²SCAN": -0.03}, "distance_between_the_minima_u½Å": {"HSE06": 2.2, "DD-r²SCAN": 2.38, "HISS": 2.53, "r²SCAN": 1.36}, "longest_move_of_an_atom_Å": {"HSE06": 0.14, "DD-r²SCAN": 0.17, "HISS": 0.21, "r²SCAN": 0.08}, "part_of_each_relaxation_energy_from_ions_beyond_the_cell_eV": 0.21, "states": [{"charge": 1, "net_spin_μB": 1, "structure_in_HSE06": "One N lies on a 4-fold site of O, with 3 Zn at 1.97 to 2.12 Å and 1 In at 2.07 Å. One In lies on a 4-fold site of Zn, with 3 O at 2.05 to 2.07 Å and 1 N at 2.07 Å. Those two atoms are 2.07 Å apart.", "relaxation_is_a_rough_one_from_an_extended_curve_in": "r²SCAN", "relaxation_energy_eV": {"HSE06": 0.62, "DD-r²SCAN": 0.72, "HISS": 0.83, "r²SCAN": 0.34}, "phonon_energy_meV": {"HSE06": 27, "DD-r²SCAN": 27, "HISS": 27, "r²SCAN": 23}, "Huang_Rhys_factor": {"HSE06": 18.0, "DD-r²SCAN": 22.0, "HISS": 26.0, "r²SCAN": 8.5}}, {"charge": 0, "net_spin_μB": 0, "structure_in_HSE06": "One N lies on a 4-fold site of O, with 3 Zn at 1.93 to 1.94 Å and 1 In at 2.02 Å. One In lies on a 4-fold site of Zn, with 1 N at 2.02 Å and 3 O at 2.08 to 2.10 Å. Those two atoms are 2.02 Å apart.", "relaxation_energy_eV": {"HSE06": 0.78, "DD-r²SCAN": 0.9, "HISS": 1.05, "r²SCAN": 0.41}, "phonon_energy_meV": {"HSE06": 33, "DD-r²SCAN": 35, "HISS": 37, "r²SCAN": 30}, "Huang_Rhys_factor": {"HSE06": 20.0, "DD-r²SCAN": 23.0, "HISS": 26.0, "r²SCAN": 9.6}}], "electron_capture": {"reaction": "In_Zn–N_O(+1) + e⁻ → In_Zn–N_O(0)", "centre": "attractive", "energy_released_eV": {"HSE06": 1.94, "DD-r²SCAN": 2.23, "HISS": 2.32, "r²SCAN": 1.29}, "Marcus's_barrier_eV": {"HSE06": 0.55, "DD-r²SCAN": 0.62, "HISS": 0.51, "r²SCAN": 0.57}, "emitted_light_eV": {"HSE06": 1.16, "DD-r²SCAN": 1.33, "HISS": 1.27, "r²SCAN": 0.88}, "its_width_at_0_K_eV": {"HSE06": 0.43, "DD-r²SCAN": 0.46, "HISS": 0.49, "r²SCAN": 0.35}, "absorbed_light_that_frees_the_carrier_eV": {"DD-r²SCAN": 2.95, "HISS": 3.15}, "doubts_on_the_cross_section": "An attractive centre often captures much faster through its hydrogen-like states.", "direct_multiphonon_cross_section_at_300_K_cm²": {"HSE06": 3.4e-19, "DD-r²SCAN": 8e-20, "HISS": 5.5e-19, "r²SCAN": 8.2e-19}, "its_range_among_the_hybrids_in_decades": 0.8, "in_HSE06": {"coupling_eV_per_u½Å": 0.0077, "coupling_taken_at": "In_Zn–N_O(0)", "Sommerfeld_factor_at_300_K": 8.9, "coefficient_at_300_K_cm³_per_s": 8e-12, "cross_section_cm²": {"150 K": 3.8e-20, "450 K": 2e-18}, "its_activation_energy_near_300_K_eV": 0.11}}, "hole_capture": {"reaction": "In_Zn–N_O(0) + h⁺ → In_Zn–N_O(+1)", "centre": "neutral", "energy_released_eV": {"HSE06": 0.6, "DD-r²SCAN": 1.12, "HISS": 1.14, "r²SCAN": -0.03}, "barrier_rests_on_an_extended_curve_in": "DD-r²SCAN, HISS and r²SCAN", "barrier_on_the_curves_eV": {"HSE06": 0.0, "DD-r²SCAN": 0.08, "HISS": 0.04}, "Marcus's_barrier_eV": {"HSE06": 0.0, "DD-r²SCAN": 0.03, "HISS": 0.01, "r²SCAN": 0.11}, "emitted_light_eV": {"DD-r²SCAN": 0.4, "HISS": 0.31}, "absorbed_light_that_frees_the_carrier_eV": {"HSE06": 1.38, "DD-r²SCAN": 2.02, "HISS": 2.19, "r²SCAN": 0.37}, "direct_multiphonon_cross_section_at_300_K_cm²": {"HSE06": 7e-15, "DD-r²SCAN": 1.2e-15, "HISS": 3e-15, "r²SCAN": 2.8e-17}, "its_range_among_the_hybrids_in_decades": 0.8, "in_HSE06": {"coupling_eV_per_u½Å": 0.019, "coupling_taken_at": "In_Zn–N_O(+1)", "Sommerfeld_factor_at_300_K": 1.0, "coefficient_at_300_K_cm³_per_s": 6.3e-08, "cross_section_cm²": {"150 K": 1.1e-14, "450 K": 5e-15}, "its_activation_energy_near_300_K_eV": -0.02}}, "agreement_between_methods": {"the_level_lies": {"in the gap's lower half": "HSE06, DD-r²SCAN and HISS", "outside the gap": "r²SCAN"}, "the_lower_barrier_on_the_curves_is": {"the hole's": "HSE06, DD-r²SCAN, HISS and r²SCAN"}, "the_electron's_capture_is": {"inverted": "HSE06, DD-r²SCAN, HISS and r²SCAN"}, "the_hole's_capture_is": {"not inverted": "HSE06 and r²SCAN", "inverted": "DD-r²SCAN and HISS"}, "range_of_λ_among_the_hybrids_as_percent_of_its_mean": 30}, "atoms_in_HSE06": {"orbital_that_takes_the_carrier": "By Löwdin's projections at x = 0.5 and one k-point, which can make like atoms differ, it has 59% on N1 (mostly p) and 6% on Zn3 (mostly d), and 3% on the half of the atoms that is furthest from the defect.", "bonds_and_near_distances_that_change_most_Å_from_+1_to_0": ["Zn3–N1 2.125 → 1.939", "Zn3–O4 1.957 → 2.027", "Zn3–O7 1.925 → 1.991", "Zn4–O4 2.047 → 1.983", "Zn3–O6 1.928 → 1.990", "Zn2–N1 1.985 → 1.929"], "columns": "atom | place at x = 0, in Å from the defect's middle | move to x = 1, in Å | moments at x = 0 and 1, in μB | Bader charges likewise", "nearest_atoms": ["N1 | 0.00 -0.99 -0.29 | -0.01 0.00 -0.05 | 0.62 0.00 | -1.21 -1.54", "In1 | 0.00 0.99 0.29 | 0.00 -0.07 -0.01 | 0.02 0.00 | 1.79 1.74", "Zn1 | 1.68 -1.87 0.29 | -0.07 0.02 0.02 | 0.03 0.00 | 1.27 1.24", "Zn2 | -1.69 -1.87 0.27 | 0.08 0.03 0.05 | 0.04 0.00 | 1.28 1.24", "O1 | 1.69 1.99 -0.33 | -0.01 0.00 0.00 | 0.00 0.00 | -1.30 -1.30", "O2 | -1.70 1.99 -0.32 | 0.01 0.00 0.00 | 0.00 0.00 | -1.30 -1.30", "O3 | 0.00 1.01 2.36 | 0.00 0.01 0.01 | 0.01 0.00 | -1.30 -1.31", "Zn3 | -0.02 -0.95 -2.42 | 0.01 0.03 0.14 | 0.09 0.00 | 1.30 1.25", "O4 | -0.01 0.96 -2.81 | 0.00 0.04 -0.08 | 0.04 0.00 | -1.30 -1.31", "O5 | -1.61 -1.81 2.25 | -0.03 -0.02 0.08 | 0.04 0.00 | -1.29 -1.31", "O6 | 1.63 -1.83 -2.90 | 0.01 0.00 -0.05 | 0.03 0.00 | -1.29 -1.31", "O7 | -1.65 -1.84 -2.92 | 0.01 0.01 -0.04 | 0.02 0.00 | -1.30 -1.30", "Zn4 | 0.00 0.99 -4.86 | 0.00 -0.01 -0.02 | 0.00 0.00 | 1.31 1.30"]}, "curves_in_HSE06": {"columns": "x | Q in u½Å | the cell's energy in eV above its own minimum, of In_Zn–N_O(+1) | of In_Zn–N_O(0). Brackets mark a point that the curve leaves out, as one charge's electrons are changing their state there or before it, and a dash one that wasn't obtained.", "points": ["-2.61 | -5.75 | 2.587 | (5.596)", "-1.89 | -4.16 | 1.389 | 3.933", "-1.21 | -2.68 | 0.591 | 2.487", "-0.58 | -1.27 | 0.136 | 1.338", "0.00 | 0.00 | 0.000 | 0.569", "0.25 | 0.55 | 0.026 | 0.328", "0.50 | 1.10 | 0.105 | 0.150", "0.75 | 1.65 | 0.236 | 0.039", "1.00 | 2.20 | 0.412 | 0.000", "1.48 | 3.27 | (0.833) | 0.154", "1.95 | 4.29 | – | 0.622", "2.39 | 5.27 | – | 1.426", "2.83 | 6.23 | – | 2.635"]}, "host_crystal": {"primitive_cell_Å": ["3.2354 0.0000 0.0000", "-1.6177 2.8020 0.0000", "0.0000 0.0000 5.2115"], "supercell_matrix": [[2, 4, -1], [1, -3, -1], [-4, -3, -1]], "nearest_image_Å": 12.4, "means_over_directions_in_r²SCAN": {"optical_permittivity": 4.36, "static_permittivity": 9.08, "mean_longitudinal_optical_phonon_meV": 70}, "masses_of_one_band_and_valley_in_HSE06": {"electron": {"density_of_states": 0.25, "harmonic_mean": 0.25}, "hole": {"density_of_states": 1.7, "harmonic_mean": 0.7}}}, "notes_on_the_results": {"notes_with_values_in_HSE06_unless_they_name_another_method": ["In r²SCAN the level lies outside the gap, so one of the two charges would give up its carrier to a band."]}, "run_times": ["HSE06 relaxation and search for lower electronic states in our DFT code, 3 runs (140 atoms): 20 to 32 s each on one H100.", "HSE06 in our DFT code: both charges' relaxations, the points of both curves, and the searches for lower electronic states (140 atoms): 190 s on one H100.", "HSE06 relaxation of the perfect supercell, and band edges in the primitive cell, in our DFT code (140 atoms): 13 s on one H200.", "HSE06 electron–phonon couplings with the band edges in our DFT code (140 atoms): 109 s on one H100.", "DD-r²SCAN in our DFT code: both charges' relaxations, the points of both curves, and the searches for lower electronic states (140 atoms): 282 s on one H100.", "DD-r²SCAN relaxation of the perfect supercell, and band edges in the primitive cell, in our DFT code (140 atoms): 17 s on one H200.", "HISS in our DFT code: both charges' relaxations, the points of both curves, and the searches for lower electronic states (140 atoms): 264 s on one H100.", "HISS relaxation of the perfect supercell, and band edges in the primitive cell, in our DFT code (140 atoms): 26 s on one H200.", "r²SCAN in our DFT code: both charges' relaxations, the points of both curves, and the searches for lower electronic states (140 atoms): 700 s on 32 vCPUs (AMD EPYC 9755).", "r²SCAN relaxation of the perfect supercell, and band edges in the primitive cell, in our DFT code (140 atoms): 12 s on 32 vCPUs (AMD EPYC)."]}